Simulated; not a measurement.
{"film": "amorphous In–Ga oxide (In:Ga = 2:1)", "defect": "an oxygen vacancy", "series": "Oxygen vacancies in amorphous In–Ga oxide (In:Ga = 2:1), from site to site", "method": "Plane-wave PAW DFT in our DFT code, at the one k-point (¼, ¼, ¼) and at the film's own fixed lattice. r²SCAN found the structures, with the middle of a smooth cutoff at 330 eV in the searches and then at 540 eV. HSE06, DD-PBE0 and HISS are single points at those structures, at 510 eV. DD-PBE0 has 1/ε∞ = 0.259 of exact exchange, by the film's calculated ε∞, and HISS is a double range-separated hybrid. An even number of electrons was relaxed without spin, and then tested for a lower magnetic state in r²SCAN, but in the hybrids only at saddles with a narrow gap. \"HSE06, relaxed\" is no single point, but has each structure converged again in HSE06. At each charge DFT relaxed starting structures about the site, and for a full shell that stayed there a learned potential proposed more. The lowest form at the site was taken, which needn't be the lowest in the cell. Where hops were searched, it then settled, step by step, into any lower minimum that it reaches with its electrons kept, either over less than 0.2 eV or, if that minimum is no hop away, by a way no higher than its lowest hop. Values are for the settled form unless they say otherwise. A vacancy lies at that O site of the perfect film which is left over when all O are matched to those by the least movement, so it can move while trapped electrons stay on some of the same metals. An ionised one often settles at another site, and its main level then includes that move. Annealing, which wasn't done, would let an ionised one find lower sites and the glass close up further about it, and so raise its levels. A formation energy has the Fermi level at the conduction edge, counts O from ½O₂ and H from ½H₂ at rest, and has Kumagai and Oba's correction for a charge's images. A level (q/q′) is the Fermi level at which those charges tie. Levels are counted from the same method's conduction edge in the perfect cell, with its atoms at rest, so a negative one is in the gap and a positive one in the band. That edge is at Γ, from a 2×2×2 mesh. Electrons that spread over more than a quarter of the atoms are the band's, and give no value. Atoms' shares and charges, lengths and harmonic wavenumbers are r²SCAN's. A free energy adds the ideal gas and three modes for each atom that comes or goes, and no other change in the film's vibrations or edges. To see whether the glass itself had relaxed, each full shell's form was undone, with any missing O put back in the best of up to 25 holes. A form one hop away wasn't, and may include such a gain. It's the end of one of the lowest few hops, and others may end lower. In, Ga and Zn count as bonded to O within 2.65, 2.35 and 2.5 Å, and to H within 2.45, 2.2 and 2.25. A bond to O is broken or made if it passes that by 0.15 Å on both sides. Coordinates are in Å from the O, the vacant site, the H or the middle of two H.", "film's_making": "The film is modelled by 8 cubic, periodic and stoichiometric cells of 180 atoms, with no surface and no hydrogen of their own. A learned potential cooled each from a melt, at 10 K/ps from 1,900 to 700 K, at no pressure. r²SCAN relaxed the cells to zero pressure, though a cube keeps a shear stress of about 1 GPa, and aged them: it put a vacancy (neutral, and +2) or a proton at each O, or a hydride beside each metal atom, relaxed, undid that and relaxed again, and kept any form that was over 0.04 eV lower with no O–O or metal–metal bond. A wider search can still find lower ones. A sputtered or ALD film isn't made so, and its structure may differ.", "known_errors": "At 34 sites r²SCAN's search was repeated with twice the effort and another seed. Of their 60 forms, 49 kept their energy within 0.05 eV. Seven came out lower, by up to 0.4 eV (about 30% of r²SCAN's gap), and four higher, by up to 0.75. Forms in five compositions were relaxed again in cells eight times as large, in r²SCAN at the lower cutoff and with no new search. Some bare vacancies then gave their electrons to the band, and fell by 0.4 to 1.5 eV (30% of r²SCAN's gap or more), so the small cell can hold forms that a film wouldn't. They were all three neutral ones whose filled level lay within 0.3 eV of the conduction edge, three of 13 from there to 0.7, and seven of nine at +1 within 0.6, but none of 13 deeper forms. With electrons kept at the defect, 39 levels moved by 0.05 eV (root mean square; 4% of that gap), and 81 formation energies by 0.06, but 20 others, in which more than five atoms move over 0.5 Å, by 0.18 (15%). At the same structures, 16 r²SCAN levels differed in VASP by 0.04 eV, and 40 formation energies by 0.07 (root mean squares; 3 and 5% of the gap). From each method's conduction edge, 29 levels lay on average 0.57 eV higher in r²SCAN than in the RPA with G₀W₀'s edge, and 0.40 higher in HSE06 (19 and 14% of G₀W₀'s gap). DD-PBE0's and HISS's differed from the RPA's by 2 and 5% of it (root mean squares), though their gaps are 17% wider. Where the ionised vacancy barely stays at its site, how far it settles depends on the search. ", "lab_check": "We found no measured thermodynamic level or formation energy of this defect in an amorphous film, so those and their trends with composition are unchecked. In crystalline ZnO, each method makes the vacancy deep, with no stable +1 charge, as is observed. Its filled level's depth there was 32% (1.0 eV) less than its absorption peak's energy in HSE06, which misses our bar of 0.8 eV, and 9 to 11% less in DD-PBE0 and HISS. With no bar set, 53 neutral vacancies' filled levels in amorphous InGaZnO₄ were compared with the mean optical depths of states in two sorts of transistor, which were put down to vacancies only by comparison with DFT. On average HSE06's were 17 and 31% too shallow, DD-PBE0's 36 and 13% too deep, and HISS's within 15%. HSE06's gap of amorphous InGaZnO₄ is 21% under measured ones, and DD-PBE0's and HISS's are 8 to 9% over.", "cell": {"atoms": "In48 Ga24 O108", "side_Å": 13.15, "film's_density_g/cm³": 6.44}, "site": "cell 2, site 104 (InGa2), an O that was chosen at random, apart from its cell's others", "that_O_in_the_perfect_film": {"its_metals_(and_how_many_O_each_has)": "Ga at 1.89 Å (5 O), Ga at 1.96 Å (6 O), In at 2.15 Å (6 O)", "Bader_charge_e": -1.32, "electron's_potential_energy_over_the_mean_at_O_eV": 0.19, "atoms_within_3.5_Å_xyz": "O 0.00 0.00 0.00; Ga 1.20 1.22 -0.81; Ga -0.98 1.01 1.36; In -0.82 -1.74 -0.97; O -0.16 2.52 0.45; O 0.64 0.68 2.64; O -0.46 -2.62 1.18; O 0.22 1.73 -2.34; O 2.40 0.07 -1.77; O 1.15 -2.53 -1.23; O -1.88 -0.36 2.40; O -2.80 -1.44 -0.39; O -2.68 1.73 0.33; In 1.61 -2.72 0.75; O -0.63 -1.04 -3.05; In -1.47 2.73 -1.23; O 2.56 2.21 -0.03"}, "cell's_gap_eV": {"r²SCAN": 1.54, "HSE06": 2.53, "DD-PBE0": 3.31, "HISS": 3.49, "HSE06, relaxed": 2.58}, "calculated_static_permittivity_in_the_correction": 14.8, "charges": [{"charge": "+2", "starting_structures": "28, of which 1 went to another place or bonding", "film's_change": {"furthest_move": "O by 0.81 Å", "move_over_0.5_Å": "2 O and 1 Ga", "bonds_broken": "1 Ga–O", "bonds_made": "1 Ga–O"}, "atoms_within_3.5_Å_xyz": "O 0.01 1.83 0.08; Ga -1.08 1.14 1.44; In -0.91 -1.98 -1.10; Ga 1.54 1.75 -1.13; O 0.60 0.66 2.51; O -0.51 -2.61 1.07; O 2.35 0.12 -1.67; O -2.67 -1.28 -0.39; O 0.18 1.64 -2.54; O 1.09 -2.55 -1.23; O -1.93 -0.28 2.33; O -2.64 1.82 0.34; In -1.43 2.61 -1.33; In 1.58 -2.76 0.79; O -0.66 -1.10 -3.08", "formation_energy_eV": {"r²SCAN": 2.47, "HSE06": 2.49, "DD-PBE0": 3.18, "HISS": 3.4, "HSE06, relaxed": 2.58}, "of_which_the_images'_correction_in_r²SCAN_eV": 0.32}, {"charge": "+1", "starting_structures": "3, of which 3 gave electrons to the conduction band", "no_form": "r²SCAN found none here, and the hybrids weren't tried."}, {"charge": "0", "starting_structures": "67, of which 51 gave electrons to the conduction band and 8 went to another place or bonding", "trapped_electrons": {"of_the_highest_filled_level": "In with 4 O has 19% (and gains 0.55 e), Ga with 3 O has 19% (and gains 0.57 e)", "closest_of_those_metals": "In–Ga at 2.92 Å, against 4.26 in the perfect film"}, "film's_change": {"furthest_move": "In by 1.27 Å", "move_over_0.5_Å": "2 In", "bonds_broken": "3 In–O", "bonds_made": "4 In–O"}, "atoms_within_3.5_Å_xyz": "Ga 1.48 1.14 -0.76; In 1.45 -1.46 0.55; Ga -1.16 1.23 1.55; In -0.98 -1.89 -1.21; O -0.17 2.43 0.50; O 0.29 1.57 -2.19; O -0.47 -2.55 0.81; O 0.56 0.78 2.58; O 1.13 -2.17 -1.47; O -1.93 -0.27 2.37; O -2.76 -1.31 -0.43; O -2.69 1.75 0.37; In -1.40 2.65 -1.25; O -0.68 -1.06 -3.18; O 2.78 0.33 -1.96", "trapped_electrons'_Kohn–Sham_level_eV": {"r²SCAN": -0.76, "HSE06": -1.31, "DD-PBE0": -2.03, "HISS": -1.86, "HSE06, relaxed": -1.4}, "formation_energy_eV": {"r²SCAN": 4.68, "HSE06": 4.51, "DD-PBE0": 4.54, "HISS": 5.0, "HSE06, relaxed": 4.53}}], "level_(+2/0)_from_the_conduction_edge_eV": {"r²SCAN": 1.1, "HSE06": 1.01, "DD-PBE0": 0.68, "HISS": 0.8, "HSE06, relaxed": 0.98}, "stable_charge_at_the_conduction_edge,_before_any_hop": {"r²SCAN": "+2", "HSE06": "+2", "DD-PBE0": "+2", "HISS": "+2", "HSE06, relaxed": "+2"}, "those_methods_agree_on_it": true, "notes": ["At charge 0, r²SCAN's search found a way under 0.2 eV high on which it gives electrons to the conduction band.", "At charge 0, the first starts gave no form, so further ones moved metals or an O by 1 to 3 Å, and how fast this one arises is unknown.", "At charge 0, a start in which the vacancy went to another site lay 1.6 eV lower in the search."], "note_on_the_runs": "A run of rough relaxations has up to four, with the time of all and the steps of the longest.", "run_times": ["rough r²SCAN relaxations of a search, in our DFT code, 13 runs (179 to 180 atoms): 46 to 386 s each on 8 vCPUs (AMD EPYC, Intel Xeon).", "relaxations with a learned potential, and not DFT, 2 runs (179 atoms): 7 to 8 s each on one shared H100.", "rough r²SCAN relaxations of a search, in our DFT code, 19 runs (179 to 180 atoms): 166 to 2,018 s each on 4 vCPUs (AMD EPYC, Intel Xeon).", "r²SCAN relaxation and single point, in our DFT code, 5 runs (179 to 180 atoms): 189 to 546 s each on 8 vCPUs (AMD EPYC, Intel Xeon).", "single points in HSE06, DD-PBE0, HISS, with the search for lower states, in our DFT code, 2 runs (179 atoms): 54 to 63 s each on one H100.", "HSE06 relaxation and single point, in our DFT code, 2 runs (179 atoms): 23 to 28 s each on one H100.", "the molecule O₂ in each method, in our DFT code (2 atoms): 82 s on one H200.", "r²SCAN force constants by finite differences, in our DFT code (180 atoms): 299 s on 8 vCPUs (Intel Xeon).", "single points in HSE06, DD-PBE0, HISS, with the search for lower states, in our DFT code (180 atoms): 37 s on one H200.", "HSE06 relaxation and single point, in our DFT code (180 atoms): 24 s on one H200.", "single points in r²SCAN, HSE06, DD-PBE0, HISS, with the search for lower states, in our DFT code (180 atoms): 130 s on one H200.", "single points in HSE06, with the search for lower states, in our DFT code (180 atoms): 37 s on one H200."]}